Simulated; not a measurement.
{"formula": "SrAl3Ge", "space_group": "I4mm", "property": "optical response and colour of a metal", "method": {"name": "r²SCAN", "program": "dft", "known_error": "In our tests on 21 metals, its reflectance near 633 nm missed the measured one by 4 percentage points in the median, but by 19 to 28 in copper, TiN and AuAl₂, and in an earlier test by 38 in VN."}, "notes": ["The spectrum is that of independent particles, without local fields or spin–orbit coupling. The free electrons' damping isn't calculated, but taken as 0.1 eV. The transitions between bands are smeared by 0.1 eV, and their lifetimes, which would smooth peaks and dips, are left out.", "A reflectance is a flat surface's at normal incidence, and the colour is that of its mirror reflection in daylight. They and ε are means over polarisations. The film is free-standing and has that mean ε, and the sunlight is AM1.5G. The sphere is far smaller than the wavelength, and a value for a range is a mean over photon energy. The dip is the lowest clear local minimum from 390 to 750 nm, and its place is only rough.", "The lowest plasmon is taken as the first energy at which ε₁ rises through zero with an ε₂ under 2, or under 5 if that zero is sharp. The strongest peak of energy loss can lie far higher. Over 8 eV ε₁ often grazes zero, so the plasmon can be many eV wide, and another zero could have counted. Its energy hasn't been tested against measurement."], "values": {"unscreened_plasma_energy_of_free_electrons_eV": 5.05, "least_unscreened_plasma_energy_over_polarisations_eV": 3.58, "polarisation_of_plasmon_and_onset": "across c", "lowest_plasmon_eV": 13.4, "interband_onset_eV": null, "reflectance_percent": {"450 nm": 55, "550 nm": 60, "633 nm": 56, "650 nm": 56}, "permittivity_at_633_nm": {"ε1": 6.6, "ε2": 27}, "dip_in_reflectance": {"wavelength_nm": 700, "reflectance_percent": 55}, "interband_ε2": {"0.5 eV": 22, "0.75 eV": 25, "1 eV": 20, "1.25 eV": 22, "1.5 eV": 22, "2 eV": 27, "3 eV": 20, "5 eV": 5.1}, "colour_CIELAB": {"L*": 81, "a*": -3, "b*": 3, "C*": 4}, "sunlight_absorbed_by_an_opaque_piece_percent": 41, "daylight_through_a_10_nm_film_percent": 16, "width_of_hyperbolic_range_eV": 0.0, "absorption_of_a_small_sphere_in_water_um2_per_um3": {"400 to 700 nm": 12, "700 to 1350 nm": 4.8}, "mean_interband_ε2_from_800_to_2500_nm": 22}, "structure": {"cell": {"a": 4.445, "c": 10.988}, "sites": [["Sr", "2a", 0, 0, 0], ["Al", "2a", 0, 0, 0.3757], ["Al", "4b", 0, 0.5, 0.2475], ["Ge", "2a", 0, 0, 0.6139]], "relaxed_in": "r²SCAN", "starting_structure": "a calculated one from the Alexandria database"}, "ground_state": {"method": "r²SCAN", "program": "dft", "energy_above_hull_meV_per_atom": 74, "magnetic_order": "none"}, "notes_on_the_results": {"notes": ["The free electrons' plasma energy is 5.05 eV (5.6 across c and 3.6 along c). The plasmon is given for light polarised across c, where the crystal conducts best. That polarisation's ε₁ first rises through zero at 1.65 eV, but with an ε₂ of 22 that is too damped to count as a plasmon. The lowest zero that is sharp, or has little loss, is the plasmon at 13.40 eV.", "Up to 8 eV, the mean ε₂ of the transitions between bands has a local peak of 29 at 2.1 eV. For light polarised across c, the ε₂ of the transitions between bands is already over 1 at 0.3 eV, the lowest energy that is looked at, so no onset is given. A clear window, in which it stays under 1 just above the plasmon, is looked for only where the plasmon lies under 5 eV.", "At 633 nm, depending on the polarisation, it reflects 55% across c and 58% along c, a contrast of 3 points.", "The absorption of a small sphere of it in water has no strong, clear peak between 0.5 and 5 eV, but rises to 69 μm² per μm³ by 5 eV. The sphere's plasmon needs ε₁ near −3.5 and a small ε₂.", "From 0.65 eV to 1.65 eV, ε₁ is negative for one polarisation and positive for another, and that is the widest of several such stretches. But to count as hyperbolic it has to be larger in size than ε₂ in both, and no such range is 0.05 eV wide. Within that stretch it comes nearest at 0.84 eV, where ε is −25 + 35i across c and 10 + 14i along c."]}, "run_times": {"this_property": ["r²SCAN single point with independent-particle optics (5 atoms, 576 k-points, 56 bands, k·p interpolation between the k-points): 39 s on 4 vCPUs (AMD EPYC)."]}}